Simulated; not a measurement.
{"step": "NH* → H* + N*", "covered_by": "NH*, 14 in the cell, or 12.5 a nm²", "face": "Mo(110)", "about": "Part of a network of reactions for the thermal atomic layer deposition of Mo on itself. The slab was cut from the crystal at rev-vdW-DF2's lattice (a = 3.149 Å), and is 6.7 Å thick, with its lowest 50% of atoms held. In rev-vdW-DF2's tests of this slab with Cl, CO and an adatom, a finer k-mesh than the energies' moved an energy of adsorption by up to 0.03 eV (1.5%), a wider cell (where the site was the same) by 0.02 eV (0.8%), and more held layers by 0.02 eV (0.9%), where the percentages are of those energies' mean size. ", "method": "Plane-wave PAW DFT in our DFT code. rev-vdW-DF2 made the structures and vibrations, from starts that learned potentials proposed, and r²SCAN+rVV10, optB88-vdW and RPBE are single points on those structures. optB88-vdW is close kin to rev-vdW-DF2, so their agreement shows little. RPBE has no dispersion, so it binds large fragments too weakly, to the slab and to each other. A star marks what is adsorbed. Energies are electronic, with no zero-point energy unless they say so. PET-MAD ran with D3 dispersion. The slab is Mo64, with its lowest 32 atoms held, in a cell of 1.12 nm² by 22.5 Å, with a dipole correction. Its k-mesh is 2×2 shifted for structures and 3×3 for energies, which are extrapolated from a Gaussian smearing of 0.2 eV. Each energy had a search for lower electronic states. rev-vdW-DF2's also tested for a magnet, and the other methods have spin only where it found one. In a bond or a structure the slab's atoms are marked (s) and the layer's (l), and z is from the slab's highest atom under the layer alone. Atoms count as bonded within 1.22 times the sum of their covalent radii plus 0.1 Å, and hollows of different stacking aren't told apart. Wavenumbers are with the slab held still, so by the reduced mass the stretch of a bond to one of its atoms is too low, by up to about half where that atom is much the lighter. The layer is held still too, so the stretch of a heavy atom's bond to one of its light atoms can be several times too low. The layer's copies are spectators, and whatever the equation names is added to them. Every structure has that same count, which stay whole on the slab but are arranged anew, and its energy is taken against the layer alone, as its own search arranged it, which needn't be the lowest way. What is added can squeeze the spectators into the rest of a small cell, which can cost more than on a wide face at this coverage. Only a metal atom that is added, bare or in a complex, may bond to spectators, and not if one of its ligands is their like. Any other bond to one counts as another species, and so as another step. Whether such a layer would form, or last at a process's temperature, isn't tested here. Each reactant and product is at its lowest found, in a cell of its own with the whole layer.", "the_layer_alone_in_rev-vdW-DF2": {"copies_by_their_bonds": {"N to 3 Mo": 10, "N to 4 Mo": 4}}, "search": "The learned potential PET-MAD began 18 scans and 40 guesses with the bonds half made, tried tops in 112 further arrangements of the spectators, and refined the lowest. DFT tried 2 of its lowest paths, and a lower one may exist. Moves between sites, of the spectators too, are taken to be faster than the step.", "known_errors": ["Against 15 barriers of small molecules on Ru, Rh, Ir and NiAl, derived from measurements (three are those of functionals that match molecular beams, one of them RPBE), the mean absolute error was 0.41 eV (46% of the mean size) in rev-vdW-DF2, 0.50 (55%) in r²SCAN+rVV10, 0.35 (39%) in optB88-vdW and 0.16 (18%) in RPBE. On average rev-vdW-DF2 put the 7 from the gas 0.56 eV (77%) too low, the 5 splittings on the surface 0.29 eV (31%) too low and the 3 recombinations 0.28 eV (22%) too high. In rev-vdW-DF2, 29 differences between them of over 0.2 eV (0.87 on average) were 58% off, and 86% had the right sign. So rev-vdW-DF2 missed our pass mark (0.2 eV and 25%, with differences under 50% off and 85% right in sign). RPBE met it. Trends between faces are barely tested. No measured case had a halogen, a precursor or a large ligand, or was on Mo or a silicide.", "That check is of clean faces. Among spectators only two values were checked, water's binding among O on Ru and CO's barrier to burning among O on Rh (with 0.44 of a layer, against the measured 0.5), and the mean absolute error was 0.18 eV (20% of the mean size) in rev-vdW-DF2, 0.33 (37%) in r²SCAN+rVV10, 0.18 (21%) in optB88-vdW and 0.27 (30%) in RPBE. These are too few for a pass.", "A lower arrangement may exist. A fragment that is no step's reactant has seldom had such a start.", "Of 161 random states and tops on covered faces, a search twice as long from another seed found one lower by over 0.1 eV for 29 (18%), by 1.12 eV at most, and only a higher one for 25. It found one for 1 of the 2 that had none.", "In 14 random cases with no spin in the narrower cells, VASP's r²SCAN+rVV10 gave the saddles' heights over their two ends within 0.008 eV of this program's on average (1.0% of their mean size), and 0.04 eV at worst."], "outcome": "The top is a saddle that was converged on DFT's forces, with a negative curvature along its mode. DFT relaxations from its two sides gave the structures before and after it. Those could stop at 0.05 eV/Å, so either may be a shelf and no true minimum.", "top_above_the_reactants_eV": {"covered": {"rev-vdW-DF2": 1.37, "r²SCAN+rVV10": 1.43, "optB88-vdW": 1.43, "RPBE": 1.41, "range": "0.06 eV, 4% of their mean size (0.06 eV without RPBE)"}, "clean": {"rev-vdW-DF2": 1.16, "r²SCAN+rVV10": 1.21, "optB88-vdW": 1.22, "RPBE": 1.19}}, "top_above_the_products_eV": {"covered": {"rev-vdW-DF2": 1.56, "r²SCAN+rVV10": 1.67, "optB88-vdW": 1.58, "RPBE": 1.48, "range": "0.19 eV, 12% of their mean size (0.11 eV without RPBE)"}, "clean": {"rev-vdW-DF2": 1.36, "r²SCAN+rVV10": 1.46, "optB88-vdW": 1.42, "RPBE": 1.39}}, "reaction_energy_eV": {"covered": {"rev-vdW-DF2": -0.2, "r²SCAN+rVV10": -0.24, "optB88-vdW": -0.15, "RPBE": -0.06, "range": "0.18 eV, 111% of their mean size (0.09 eV without RPBE)", "signs": "agree"}, "clean": {"rev-vdW-DF2": -0.2, "r²SCAN+rVV10": -0.25, "optB88-vdW": -0.2, "RPBE": -0.2}}, "rise_of_the_top_from_the_clean_face_eV": {"rev-vdW-DF2": 1.08, "r²SCAN+rVV10": 1.17, "optB88-vdW": 1.12, "RPBE": 1.29, "range": "0.21 eV, 18% of their mean size (0.09 eV without RPBE)", "signs": "agree"}, "rates": {"about": "By transition-state theory, at kT/h over the highest in free energy of the top and the two sides, with no tunnelling, diffusion or count of equivalent paths. Where two fragments meet, a constant is per site, and is to be multiplied by both coverages. The adsorbate's atoms vibrate harmonically on a rigid slab, with imaginary modes and those under 50 cm⁻¹ raised to that, which understates the entropy of what is loosely bound. They leave out the layer's own vibrations and the entropy of its arrangements.", "°C": [200, 300, 400], "forward": {"rev-vdW-DF2_zero_point_change_to_the_top_eV": -0.18, "rev-vdW-DF2_prefactor_over_the_top_at_300_°C_per_s": "1.2e+13", "log10_rate_constant_per_s": {"rev-vdW-DF2": [0.4, 2.6, 4.3], "r²SCAN+rVV10": [-0.3, 2.1, 3.8], "optB88-vdW": [-0.4, 2.0, 3.7], "RPBE": [-0.1, 2.2, 3.9], "range": [0.8, 0.6, 0.6], "range_without_RPBE": [0.8, 0.6, 0.6]}}, "backward": {"rev-vdW-DF2_zero_point_change_to_the_top_eV": -0.07, "rev-vdW-DF2_prefactor_over_the_top_at_300_°C_per_s": "1.2e+13", "log10_rate_constant_per_s": {"rev-vdW-DF2": [-2.9, -0.1, 1.9], "r²SCAN+rVV10": [-4.0, -1.0, 1.2], "optB88-vdW": [-3.1, -0.2, 1.8], "RPBE": [-2.0, 0.7, 2.6], "range": [2.0, 1.7, 1.4], "range_without_RPBE": [1.1, 0.9, 0.7]}}}, "in_rev-vdW-DF2": {"apart": {"NH*": "N to 4 Mo", "H*": "H to 3 Mo", "N*": "N to 5 Mo"}, "along_the_path": {"before": {"eV_against_the_top_on_the_structures_mesh": -1.38, "parting_N1–H2_Å": 1.03, "bonded": "N to 3 Mo"}, "top": {"eV_against_the_top_on_the_structures_mesh": 0.0, "parting_N1–H2_Å": 1.42, "bonded": "N to 3 Mo; H to 1 Mo"}, "after": {"eV_against_the_top_on_the_structures_mesh": -1.27, "parting_N1–H2_Å": 2.75, "bonded": "N to 3 Mo; H to 3 Mo"}}, "at_the_top": {"bonds_to_the_slab_Å": {"N1–Mo(s)": [2.02, 2.02, 2.05], "H2–Mo(s)": [1.85]}, "bader_charge_e": -1.11, "bader_charges_e": {"N1": -1.11, "H2": 0.0}, "work_function_eV": {"the_layer_alone": 2.8, "with_it": 2.88}, "wavenumbers_cm-1": "1415i 400 453 592 626 1445", "to_the_nearest_spectators_Å": ["N1–N(l) 2.58", "N1–N(l) 2.69", "N1–N(l) 2.82"], "structure_Å": "N1 0.00 0.00 0.99; H2 -0.62 1.25 1.24; Mo(s) -1.43 -0.70 -0.25; Mo(s) 1.48 -0.97 0.03; Mo(s) 0.54 1.61 -0.15; N(l) 2.45 0.79 0.77; N(l) -2.68 0.29 1.01; N(l) 0.94 -2.65 1.14"}}, "run_times": ["a search for a fragment's layers with the learned potential PET-MAD (100 atoms): 1,037 s on 16 vCPUs (AMD EPYC).", "anneals by molecular dynamics, and relaxations with a learned potential, and not DFT (92 atoms): 89 s on one shared H100.", "relaxations with a learned potential, and not DFT (92 atoms): 1 s on one shared H100.", "rev-vdW-DF2 relaxation of a slab in our DFT code, 5 runs (92 atoms): 44 to 91 s each on 16 vCPUs (AMD EPYC).", "rev-vdW-DF2 single point on a slab in our DFT code, with a search for lower electronic states, 3 runs (92 to 94 atoms): 23 to 395 s each on 16 vCPUs (AMD EPYC).", "a search for a fragment's poses with the learned potential PET-MAD (66 atoms): 68 s on 16 vCPUs (AMD EPYC).", "a search for a step's saddles with the learned potential PET-MAD, 2 runs (66 to 94 atoms): 191 to 790 s each on 16 vCPUs (AMD EPYC).", "a search for a fragment's poses among spectators with the learned potential PET-MAD (94 atoms): 222 s on 16 vCPUs (AMD EPYC).", "rev-vdW-DF2 search for a saddle and its ends in our DFT code, with the learned potential PET-MAD choosing the steps (94 atoms): 839 s on 16 vCPUs (AMD EPYC).", "r²SCAN+rVV10 single point on a slab in our DFT code, with a search for lower electronic states, 2 runs (92 to 94 atoms): 138 to 183 s each on 16 vCPUs (AMD EPYC).", "optB88-vdW single point on a slab in our DFT code, with a search for lower electronic states, 2 runs (92 to 94 atoms): 47 to 67 s each on 16 vCPUs (AMD EPYC).", "RPBE single point on a slab in our DFT code, with a search for lower electronic states, 2 runs (92 to 94 atoms): 36 to 54 s each on 16 vCPUs (AMD EPYC).", "rev-vdW-DF2 force constants of an adsorbate by finite differences in our DFT code (94 atoms): 146 s on 16 vCPUs (AMD EPYC)."]}